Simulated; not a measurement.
{"formula": "NbVIr2Sn2", "space_group": "Pm", "property": "effective masses", "method": {"name": "r²SCAN without spin–orbit coupling or phonons, as the bare bands' conductivity masses, averaged over each edge's carriers at 300 K", "program": "The DFT code and BoltzTraP2 26.3.1"}, "notes": ["A carrier's mass is the harmonic mean over directions.", "The distance to the next band is the least at one k-point, among the states within 0.1 eV of the edge.", "Spin–orbit coupling on its heavy atoms can change the masses markedly.", "Coordinates of k are in the reciprocal axes of the conventional cell.", "The remaining notes are on the crystal's structure and ground state.", "In an intermetallic compound, boride, carbide or silicide of a transition metal, the gap in r²SCAN can be too wide as well as too narrow."], "caution": "Some of these results are doubtful; see the notes after them.", "structure": {"cell": {"a": 8.664, "b": 4.338, "c": 12.999, "beta": 109.47}, "sites": [["Nb", "1a", 0, 0, 0], ["Nb", "1a", 0.2509, 0, 0.4986], ["Nb", "1a", 0.5014, 0, 0.0001], ["Nb", "1b", 0.1245, 0.5, 0.7486], ["V", "1a", 0.7482, 0, 0.4967], ["V", "1b", 0.3765, 0.5, 0.25], ["V", "1b", 0.6246, 0.5, 0.7466], ["V", "1b", 0.8749, 0.5, 0.2498], ["Ir", "1a", 0.1868, 0, 0.8744], ["Ir", "1a", 0.44, 0, 0.3722], ["Ir", "1a", 0.6878, 0, 0.8715], ["Ir", "1a", 0.9345, 0, 0.3736], ["Ir", "1b", 0.0632, 0.5, 0.1283], ["Ir", "1b", 0.3166, 0.5, 0.624], ["Ir", "1b", 0.566, 0.5, 0.1274], ["Ir", "1b", 0.8081, 0.5, 0.6209], ["Sn", "1a", 0.1257, 0, 0.2512], ["Sn", "1a", 0.378, 0, 0.749], ["Sn", "1a", 0.6265, 0, 0.2502], ["Sn", "1a", 0.8701, 0, 0.7446], ["Sn", "1b", 0.2519, 0.5, 0.0032], ["Sn", "1b", 0.5015, 0.5, 0.4958], ["Sn", "1b", 0.7504, 0.5, 0.9986], ["Sn", "1b", 0.9965, 0.5, 0.4973]], "relaxed_in": "r²SCAN", "starting_structure": "a calculated one from the Open Quantum Materials Database"}, "values": {"electron_mass_mₑ": 0.47, "electron_masses_by_direction_mₑ": {"normal to the ab plane": 0.38, "along b": 0.52, "along a": 0.54}, "electron_density_of_states_mass_mₑ": 0.54, "effective_density_of_conduction_states_at_300_K_per_cm3": 1e+19, "conduction_bottom_at": "zone-boundary point k = (0, 0.5, 0.5)", "distance_to_the_next_conduction_band_eV": 0.06, "hole_mass_mₑ": 0.9, "hole_masses_by_direction_mₑ": {"at 6° from a": 0.84, "at 6° from the normal to the ab plane": 0.92, "along b": 0.97}, "hole_density_of_states_mass_mₑ": 1.4, "effective_density_of_valence_states_at_300_K_per_cm3": 4e+19, "valence_top_at": "zone-boundary point k = (0, 0.5, 0)", "distance_to_the_next_valence_band_eV": 0.02}, "ground_state": {"method": "r²SCAN", "program": "dft", "energy_above_hull_meV_per_atom": 30, "magnetic_order": "none"}, "notes_on_the_results": {"notes": ["HSE06 puts the valence top at zone-boundary point k = (0, 0, 0.5), so the holes' masses may differ from these.", "The gap of these bands, 0.56 eV, is well under HSE06's with spin–orbit coupling, 1.12, so their edges may be other states than the real ones, or have other shapes."], "on_the_method": {"known_error": "These bands' gap is far from HSE06's, which our tests don't cover, and a light band's mass can then be off by a factor of two or more."}}, "run_times": {"this_property": ["r²SCAN single point with band energies, 6 runs (24 atoms, 48 k-points): from 46 s (bands at 140 k-points) to 5.8 min (bands at 265 k-points) on 16 vCPUs, summing to 17 min.", "BoltzTraP2, band interpolation and Boltzmann transport (24 atoms, 14 bands, 672 irreducible k-points): 34 s on 4 vCPUs (AMD EPYC).", "Together these used 4.7 vCPU-hours."]}}